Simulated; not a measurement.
{"formula": "LaScHfPt2", "space_group": "I-4m2", "property": "relaxed structure and formation energy", "method": {"name": "r²SCAN", "program": "dft", "known_error": "On alloys and other crystals with few anions or none in our tests, it missed measured formation enthalpies by 0.05 eV per atom and volumes by 1.5% on average. Its competing phases and elements may have used any of our builds. Put on one zero, their energies agreed within 0.13 meV per atom in nine of ten, but about one magnetic run in fifty ended in another state."}, "notes": ["A learned potential took the relaxation's first steps, and DFT finished it. No distortion of lower symmetry was looked for, except any that an order of spins or orbitals brings, so the crystal may be unstable against one.", "The values with spin–orbit coupling rest on a further run, with no atom moved. All the others leave it out.", "The hull is built from a list of measured and predicted phases of these elements, in the same method. Most of those were relaxed by a learned potential and then loosely by DFT, which in a few left the potential's cell as it was.", "In our tests the cohesive energies of 22 transition metals missed by 0.4 eV per atom on average, and a compound carries its elements' errors in proportion.", "The states at the Fermi level are averaged over about 0.1 eV.", "Our list of phases has no other structure of this formula, so none was compared."], "values": {"formation_energy_eV_per_atom": -1.057, "energy_above_hull_meV_per_atom": 52, "cohesive_energy_eV_per_atom": 6.19, "band_gap_eV": 0.0, "states_at_fermi_level_per_eV_per_atom": 0.79, "unenhanced_sommerfeld_coefficient_mJ_per_K2_per_mol_of_atoms": 1.86, "density_g_per_cm3": 10.91, "volume_Å3_per_atom": 22.9, "magnetic_order": "none", "formation_energy_with_spin_orbit_eV_per_atom": -1.057, "band_gap_with_spin_orbit_eV": 0.0, "states_at_fermi_level_with_spin_orbit_per_eV_per_atom": 0.8, "dimensions_of_bonding": 3, "is_polar": false, "nearest_neighbours_Å": {"Pt–Pt": 2.67, "Hf–Pt": 2.69, "Sc–Pt": 2.69, "La–Pt": 3.49}, "neighbours": {"La": "8 Pt at 3.49 Å, 4 Sc at 3.57 Å and 4 Hf at 3.57 Å", "Sc": "4 Pt at 2.69 Å, 4 Hf at 3.23 Å and 4 La at 3.57 Å [distorted cuboctahedron]", "Hf": "4 Pt at 2.69 Å, 4 Sc at 3.23 Å and 4 La at 3.57 Å [distorted cuboctahedron]", "Pt": "1 Pt at 2.67 Å, 2 Sc at 2.69 Å, 2 Hf at 2.69 Å and 4 La at 3.49 Å"}, "lowest_mixture_of_other_formulas": [{"formula": "ScHfPt", "space_group": "Pnma", "share_of_atoms": 0.6, "formation_energy_eV_per_atom": -1.0, "structure_is_by_analogy": true}, {"formula": "LaPt", "space_group": "Cmcm", "share_of_atoms": 0.4, "formation_energy_eV_per_atom": -1.273, "structure_is_from": "the Materials Project"}], "energy_above_that_mixture_meV_per_atom": 52}, "structure": {"cell": {"a": 4.566, "c": 10.987}, "sites": [["La", "2a", 0, 0, 0], ["Sc", "2c", 0, 0.5, 0.25], ["Hf", "2d", 0, 0.5, 0.75], ["Pt", "4e", 0, 0, 0.3787]], "relaxed_in": "r²SCAN", "before_relaxation": {"source": "a calculated one from the Alexandria database", "space_group": "I-4m2", "cell": {"a": 4.575, "c": 11.042}, "sites": [["La", "2a", 0, 0, 0], ["Sc", "2c", 0, 0.5, 0.25], ["Hf", "2d", 0, 0.5, 0.75], ["Pt", "4e", 0, 0, 0.3782]]}}, "notes_on_the_results": {"notes": ["The formation energy is relative to double hcp La, hcp Sc (ferromagnetic in r²SCAN, unlike the real metal; the moments lower that metal by about 40 meV per Sc atom), hcp Hf and fcc Pt.", "No lower state came from starting with parallel or opposed spins."]}, "run_times": {"relaxation_and_ground_state": ["The learned potential PET-MAD, first guess at the structure, which DFT may not use (5 atoms): 14 s on 4 vCPUs (AMD EPYC).", "r²SCAN single point, 14 runs: from 7 s (5 atoms, 288 k-points, light settings) to 41 s (10 atoms, 144 k-points, spin-polarised, light settings) on 4 vCPUs (AMD EPYC), summing to 3.9 min.", "r²SCAN single point (10 atoms, 144 k-points, spin-polarised, light settings): 18 s on 16 vCPUs (AMD EPYC).", "r²SCAN relaxation (5 atoms, 400 k-points, 6 steps): 19 s on 4 vCPUs (AMD EPYC).", "r²SCAN single point with band energies (5 atoms, 400 k-points, bands at 184 k-points): 18 s on 4 vCPUs (AMD EPYC).", "r²SCAN single point with density of states (5 atoms, 243 k-points, 1,944-point k-mesh for the density of states): 17 s on 4 vCPUs (AMD EPYC).", "r²SCAN+SOC single point with density of states (5 atoms, 243 k-points, 1,944-point k-mesh for the density of states): 19 s on 16 vCPUs (AMD EPYC).", "Together these used 30 vCPU-minutes."]}}